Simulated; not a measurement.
{"formula": "BaCu4Se4", "space_group": "I4/m", "property": "band gap", "method": {"name": "HSE06, without phonons or spin–orbit coupling", "program": "dft", "known_error": "In our tests HSE06 closed several narrow gaps, of up to 0.3 eV, and an optical one of 0.75 eV. A zero can also be false where the real crystal has a lower symmetry."}, "notes": ["The calculation keeps the crystal's symmetry, so it could miss a gap that needs orbitals or charges to order, or atoms to pair."], "structure": {"cell": {"a": 9.787, "c": 4.074}, "sites": [["Ba", "2a", 0, 0, 0], ["Cu", "8h", 0.0796, 0.3884, 0], ["Se", "8h", 0.2372, 0.5762, 0]], "relaxed_in": "r²SCAN", "starting_structure": "a calculated one from the Alexandria database"}, "values": {"band_gap_eV": 0.0}, "ground_state": {"method": "r²SCAN", "program": "dft", "energy_above_hull_meV_per_atom": 99, "band_gap_eV": 0.0, "magnetic_order": "none"}, "run_times": {"this_property": ["HSE06 single point with band energies (9 atoms, 81 k-points, bands at 8 k-points): 52 s on 16 vCPUs (Intel Xeon).", "HSE06 single point (9 atoms, 81 k-points): 33 s on 16 vCPUs (Intel Xeon).", "Together these used 23 vCPU-minutes."]}}